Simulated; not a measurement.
{"defect": "a dangling bond on Si, backed by three O", "passivant": "H", "place": "3.3 Å into the amorphous SiO₂ from interface 1, Si(001) under SiO₂", "stack": "SiO₂ on Si(001) (model 4)", "series": ["one dangling bond's passivants (at H128, a dangling bond on Si, backed by three O) in a stack of SiO₂ on Si(001) (model 4), by the passivant", "H on the dangling bonds in a stack of SiO₂ on Si(001) (model 4)"], "model": "The clean cell has 280 atoms and is 11.5 × 11.5 Å in the plane. It repeats 18 Å of Si and 16 Å of amorphous SiO₂, with no vacuum. In the plane the Si has r²SCAN's lattice constant (a = 5.444 Å). The film is one small, fully bonded network of about 2.2 g/cm³, which stands in for the glass. The channel's atoms with one, two and three bonds to O number 1, 5 and 6 at interface 1, and 3, 2 and 6 at interface 2. The cell is one of 48 networks that were annealed by switching bonds under a model of springs, with six H atoms on chosen sorts of site. The learned potential PET-MAD relaxed the lowest, and r²SCAN chose among eight for a low energy, a clean gap, a small field in the channel and a usual density. The cell was aged until 47 anneals and pushes with PET-MAD proposed nothing that r²SCAN put 0.01 eV lower. r²SCAN then relaxed its atoms and its period. A real interface has many local structures, and this is only one.", "method": "Plane-wave PAW DFT in our DFT code, with waves that fade out about a cutoff of 510 eV and end at 561, the one k-point (¼, ¼, ¼) and 0.01 eV of Gaussian smearing. The meta-GGA r²SCAN and the screened hybrid HSE06 each relaxed all the atoms, at a fixed lattice. The learned potential PET-MAD, which knows no charge, relaxed 12 starts of the bare defect and 13 with the passivant, and proposed their forms. Rough neutral single points, and then the relaxed states' orbitals, suggested which charges could be stable with the Fermi level between about -1.6 and 2.7 eV on HSE06's scale below. No charge past ±4 was tried, nor past ±2 in a cell that differs from the clean one only by an O atom or an added H. r²SCAN relaxed the likeliest forms, and any that were built by rule, with the charge +1, 0 or −1 when bare and 0 with the passivant. In each charge that the passivated one held, it also relaxed any new form among the lowest two that another learned potential found from those forms and 32 or more distortions. HSE06 relaxed the lowest of them, and further starts. Each charge's lowest state was then solved again with a free spin and a search for lower electronic states. A charge counts only if it stays at the defect, and its periodic images are removed by this study's own solution of Komsa and Pasquarello's model for layered dielectrics. The single points are only of the charges that HSE06 holds. So small a cell can't show a shallow level. A layer's band edges are calculated apart, in the same functional on a k-mesh, and lined up by the potential at its inner atoms. They are the bulk material's, and lack a thin layer's confinement, though a monolayer's are those of the lone sheet. A crystal's have r²SCAN's shift from spin–orbit coupling, which nothing else has, and a glass's lie in the tails of its bands. No energy has vibrations or temperature.", "known_errors": "Against 10 measured activation energies of H₂'s reaction with dangling bonds and of the H's loss, with zero-point terms, HSE06 was 0.35 eV off on average (16% of their size). That missed our marks, but beat predicting no change between like cases. The others' mean misses were: HISS 0.36 eV (17%), r²SCAN 0.39 eV (18%). At the Si and Ge of a channel, its barriers counted from H₂ in the gas were on average 0.33 eV too low (21%), and its energies to free an H atom 0.48 eV too high (18%). Some of the measured barriers count from H₂ dissolved in the oxide, which could move that first error by 0.1 eV (6%) either way. Those are all in Si, SiGe, SiC or SiO₂, and no other material's, passivant's or step's energy was checked. r²SCAN's anharmonic X–H stretches were on average 2.6% from 12 measured ones, some of them on free surfaces. That failed our check, as it did no better between like cases than predicting no change. Against 10 measured levels of dangling bonds at Si and SiC under SiO₂, HSE06 was 0.58 eV off on average (28% of the gap). That failed our check, as it did no better between like cases than predicting no change. On Si its +1/0 levels were on average 0.31 eV too low (28%), and its 0/−1 levels 0.13 eV too high (12%). On SiC those of a C adatom over a second-layer C, which may not be the measured centre, were 2.01 eV too high (62%). Against 46 measured levels of main-group defects in bulk crystals, placed in the middle of such stacks' channels, HSE06 gave a value for 43, and was 0.13 eV off on average (7% of the gap). That missed our marks, but beat predicting no change between like cases. Against 24 measured levels of transition metals placed likewise, HSE06 was 0.18 eV off on average (13% of the gap). That passed our check. Against 9 measured levels in insulators, which are less surely assigned, HSE06 gave a value for 7, and was 0.54 eV off on average (8% of the insulator's calculated gap), mostly too low. That missed our marks, but beat predicting no change between like cases. Against 36 measured valence offsets at insulators, HSE06 was 0.73 eV off on average (36% of their size), mostly too low. That missed our marks, but beat predicting no change between like cases. HSE06's isotropic hyperfine couplings were a median of 22% from 9 measured ones. That missed our marks, but beat predicting no change between like cases. This stack's HSE06 barrier for holes from Si into amorphous SiO₂, as a mean over its interfaces, is 0.81 eV (18%) under the median of 4 laboratories' measurements. This stack's HSE06 barrier for electrons from the valence edge of Si into amorphous SiO₂, as a mean over its interfaces, is 0.43 eV (10%) under the median of 2 laboratories' measurements. A 4×4 k-mesh moved r²SCAN's formation energies of seven defects by up to 0.03 eV (about 1%) in a stack on Si that is 12 Å wide, and a Si vacancy's by 0.18 eV (about 5%) in one of 11 Å. The search for forms had one round unless the method says two, and it can miss a lower one, above all in a glass. After one round, a harder search put some charge over 0.1 eV lower in r²SCAN in 18 of 70 random defects, by 0.55 eV on average (19% of those formation energies) and up to 1.3. After two, a third round did so in 8 of 50 others, by 0.47 eV on average (23% of those formation energies) and up to 1.0. A state with fewer than two unpaired electrons had our DFT code's light search for lower electronic states, and its standard one lowered none of 180 such states. In 139 defects, VASP's r²SCAN levels on the same structures differed by 0.02 eV on average (0.8% of the first layer's HSE06 gap). In 73 cases drawn at random, a wider search from another seed found a passivated form over 0.1 eV lower in r²SCAN for 21, by up to 3.44 eV (74% of its binding energy). In 69 cases, VASP's r²SCAN binding energy on the same structures differed by 0.03 eV on average (0.5%).", "notes": ["The passivated site is the clean stack's own, which was built round this H.", "In each charge the search preferred forms in which the passivant stays as a cap on that atom. One with other bonds can be lower.", "The lone interstitial: In HSE06's charge +1 it brings the new bond O129–H281.", "Bare: The defect may have further levels in its own layer's wider gap, since a charge whose orbital lies in the bands of Si can't be kept on it here.", "Bare: In charge +1 it lies 4.3 Å into the amorphous SiO₂ from interface 1, Si(001) under SiO₂.", "Bare: At a level outside the gap of Si, one of the two charges would in time give its carrier to those bands. It stays at the defect here, since this thin cell's gap is wider or its own atoms hold it.", "With the passivant: No other charge was run, as no form had an orbital at the defect that could take one in that range. This cell can't show a shallow level.", "With the passivant: The defect may have further levels in its own layer's wider gap, since a charge whose orbital lies in the bands of Si can't be kept on it here."], "conventions": "Edges, levels and orbitals count from each functional's own valence edge of Si, where that layer comes nearest to the bare defect, though a lone interstitial inside that layer counts from the edge at its own place. A built-in field makes that edge vary with depth, which moves any energy that changes the charge. A binding energy is what it takes to remove the passivant, and a reaction energy is negative where passivation gives energy off. An energy at an edge or at mid-gap has the Fermi level there in Si, and each defect in its lowest held charge. Atoms keep their numbers in the clean stack, added ones follow those, and z runs across the layers. Each near atom is at its periodic image nearest the defect, so a bond may cross the cell's edge. An IAO charge is an atom's charge in our DFT code's intrinsic atomic orbitals.", "band_edges_eV": {"HSE06": {"Si": {"valence": 0.0, "conduction": 1.13}, "amorphous SiO₂": {"valence": -3.47, "conduction": 4.0}}, "HISS": {"Si": {"valence": 0.0, "conduction": 1.41}, "amorphous SiO₂": {"valence": -3.95, "conduction": 4.59}}, "TASK": {"Si": {"valence": 0.0, "conduction": 1.0}, "amorphous SiO₂": {"valence": -3.31, "conduction": 5.18}}, "r²SCAN": {"Si": {"valence": 0.0, "conduction": 0.76}, "amorphous SiO₂": {"valence": -2.88, "conduction": 3.48}}, "G₀W₀ from HSE06, in the bulk crystal, on HSE06's scale, with no like correction to the defect's levels": {"known_error": "G₀W₀'s edges aren't shown to be better than the hybrids'. It has no vertex terms or vibrations, its gap of Si is 1.41 eV, or 26% over the 1.12 measured at room temperature, and a start from r²SCAN made seven crystals' gaps 6 to 15% narrower.", "Si": {"valence": -0.55, "conduction": 0.86}}}, "binding_energy_eV": {"against a free H atom": {"with both in charge 0": {"HSE06": 4.23, "HISS": 4.31, "r²SCAN": 4.24}, "at the valence edge": {"HSE06": 3.4, "HISS": 3.35, "r²SCAN": 3.77}, "at mid-gap": {"HSE06": 3.97, "HISS": 4.05, "r²SCAN": 4.15}, "at the conduction edge": {"HSE06": 4.23, "HISS": 4.31, "r²SCAN": 4.24}}, "against interstitial H, as found at one place 4.5 Å into the amorphous SiO₂": {"at the valence edge, where HSE06 gives that the charge +1": {"HSE06": 1.54, "r²SCAN": 2.19}, "at mid-gap, where HSE06 gives that the charge +1": {"HSE06": 2.67, "r²SCAN": 2.95}, "at the conduction edge, where HSE06 gives that the charge +1": {"HSE06": 3.5, "r²SCAN": 3.41}}}, "reaction_energy_at_mid-gap_eV": {"exchanging atoms with H₂ molecules": {"HSE06": -1.7, "HISS": -1.79, "r²SCAN": -1.82}}, "effect on the gap of Si": {"bare, it has a deep level in the gap; with the passivant, it is neutral across the gap": ["HSE06", "HISS", "r²SCAN"]}, "lowest_held_charges_as_the_Fermi_level_rises_through_that_gap": {"bare": {"HSE06": ["+1", "0"], "HISS": ["+1", "0"], "TASK": ["+1", "0"], "r²SCAN": ["+1", "0"]}, "passivated": {"HSE06": ["0"], "HISS": ["0"], "r²SCAN": ["0"]}}, "charge_transition_levels_eV": {"bare": {"+1/0": {"HSE06": 0.83, "HISS": 0.96, "TASK": 0.48, "r²SCAN": 0.47}, "0/−1": {"HSE06": 2.1, "HISS": 2.53, "TASK": 2.04}}, "passivated": "No deep level was found."}, "agreement_of_the_functionals": {"spread_of_the_binding_energy_at_mid-gap": "0.18 eV, or 5% of HSE06's binding energy", "all_give_the_reaction_with_the_elements_one_sign": true, "all_give_one_effect_on_the_gap": true}, "bare_at_mid-gap_in_HSE06": [{"charge": "+1", "net_spin_moment_mu_B": 0, "atoms": [{"atom": "Si127", "bonds_angstrom": {"O212": 1.579, "O248": 1.58, "O280": 1.631, "O223": 1.828}, "bond_angles_degrees": [84.4, 109.4, 113.2, 113.3, 115.2, 117.4], "iao_charge": 1.85, "iao_charge_in_the_clean_stack": 1.57}], "new_bonds_angstrom": {"Si127–O223": 1.83}, "largest_move_of_a_host_atom_angstrom": {"within 5 Å": 1.04, "beyond": 0.73}, "included_correction_for_periodic_images_eV": 0.08}], "passivated_in_HSE06": [{"charge": "0", "net_spin_moment_mu_B": 0, "atoms": [{"atom": "Si127", "bonds_angstrom": {"H128": 1.465, "O280": 1.625, "O212": 1.627, "O248": 1.636}, "bond_angles_degrees": [107.5, 108.6, 109.8, 110.0, 110.3, 110.7], "iao_charge": 1.57, "iao_charge_in_the_clean_stack": 1.57}, {"atom": "H128", "bonds_angstrom": {"Si127": 1.465}, "iao_charge": -0.17, "iao_charge_in_the_clean_stack": -0.17}], "distances_across_the_defect_angstrom": {"Si127–H128": 1.46}, "largest_move_of_a_host_atom_angstrom": {"within 5 Å": 0.0, "beyond": 0.01}, "included_correction_for_periodic_images_eV": 0.0, "near_atoms_angstrom": {"Si127": [0.1, -0.18, 0.7], "H128": [-0.1, 0.18, -0.7], "O280": [-1.15, 0.43, 1.55], "O212": [0.09, -1.8, 0.87], "O248": [1.52, 0.43, 1.24], "Si5": [2.68, 1.11, 0.34], "O187": [2.94, 0.02, -0.83], "Si175": [-0.97, -3.0, 0.67], "O190": [2.2, 2.56, -0.23], "O259": [-2.44, -2.37, 0.48], "O201": [-0.42, 0.26, -3.43], "O253": [-0.51, -2.24, -2.64], "Si150": [-1.5, 0.82, 3.07], "O272": [0.34, 3.25, 1.34], "O255": [-0.35, 2.83, -2.67], "O223": [-0.68, -0.19, 4.0], "Si140": [-0.48, -1.29, -3.96], "O186": [-1.09, 2.38, 3.33], "Si143": [-0.42, 1.82, -3.96]}}], "hydrogen's_vibrations_in_r²SCAN": {"charge": "0", "stretches_with_only_that_bond's_atoms_moving_per_cm": [{"bond": "Si127–H128", "length_angstrom": 1.465, "with_H": {"harmonic": 2323, "anharmonic_fundamental": 2262}, "with_D": {"harmonic": 1671, "anharmonic_fundamental": 1640}}], "harmonic_modes_of_its_H_with_all_other_atoms_held_per_cm": [837, 855, 2287], "their_zero_point_energy_eV": {"H": 0.247, "D": 0.174}}, "run_times": ["r²SCAN relaxation in our DFT code, 36 runs (279 to 281 atoms): 58 to 1,765 s each on 16 vCPUs (AMD EPYC, AMD EPYC 9755, Intel Xeon).", "search of the defect's forms with the learned potential PET-MAD, 4 runs (279 to 281 atoms): 278 to 679 s each on 16 vCPUs (AMD EPYC).", "r²SCAN single point with a search for lower states in our DFT code, 9 runs (279 to 281 atoms): 129 to 1,169 s each on 16 vCPUs (AMD EPYC, Intel Xeon).", "r²SCAN rough single points on the proposed forms in our DFT code, 10 runs (279 to 281 atoms): 22 to 294 s each on 16 vCPUs (AMD EPYC, AMD EPYC 9755, Intel Xeon, Intel Xeon 6975P-C).", "HSE06 relaxation in our DFT code, 5 runs (280 to 281 atoms): 312 to 778 s each on 16 vCPUs (AMD EPYC, AMD EPYC 9R45, Intel Xeon).", "HSE06 single point with a search for lower states in our DFT code (280 atoms): 40 s on one H100.", "HSE06 relaxation in our DFT code, 3 runs (279 atoms): 23 to 30 s each on one H200.", "HSE06 single point with a search for lower states in our DFT code, 3 runs (279 atoms): 33 to 101 s each on one H200.", "HISS single point with a search for lower states in our DFT code, 4 runs (279 to 280 atoms): 52 to 121 s each on one H200.", "TASK single point with a search for lower states in our DFT code, 4 runs (279 to 280 atoms): 123 to 585 s each on 16 vCPUs (AMD EPYC).", "relaxations with a learned potential, and not DFT, 7 runs (280 to 281 atoms): 4 to 19 s each on one shared H100.", "HSE06 single point with a search for lower states in our DFT code, 4 runs (280 to 281 atoms): 625 to 3,395 s each on 32 vCPUs (AMD EPYC, Intel Xeon).", "HISS single point with a search for lower states in our DFT code (280 atoms): 754 s on 32 vCPUs (Intel Xeon).", "r²SCAN displacements of hydrogen in our DFT code (280 atoms): 2,052 s on 16 vCPUs (Intel Xeon).", "HSE06 relaxation in our DFT code (281 atoms): 2,543 s on 32 vCPUs (Intel Xeon)."]}